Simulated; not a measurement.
{"formula": "SiB6", "space_group": "Pm-3m", "property": "relaxed structure and ground state", "method": {"name": "B3LYP", "program": "dft", "in_general": "The crystal is relaxed with density functional theory in a plane-wave PAW code, using B3LYP, a hybrid functional that was fitted to molecules, with a fifth of exact exchange, with spin. DFT starts from a learned potential's guess (PET-MAD or PET-OMat) where that lies near the starting structure, and from the starting structure too where the guess goes far. A few collinear magnetic orders are tried wherever a moment survives, and the relaxation keeps the starting symmetry unless such an order lowers it. All this is at 0 K, for perfectly ordered crystals, without zero-point energy, spin–orbit coupling, a Hubbard U or long-range dispersion forces. Here r²SCAN relaxes each crystal first and searches its magnetic orders. B3LYP then relaxes it again on a coarser k-mesh, and its energy is corrected to the usual mesh by the change that r²SCAN shows between the two. In HSE06, where we tested it, that leaves an error of about 2 meV per atom in an insulator, and up to 20 in a metal. Where both functionals give a crystal no moments and a gap of over 0.15 eV, and r²SCAN shows that the coarser mesh displaces its structure, that is corrected in the same way."}, "caution": "Some of these results are doubtful; see the notes after them.", "structure": {"cell": {"a": 4.138}, "sites": [["Si", "1a", 0, 0, 0], ["B", "6f", 0.2011, 0.5, 0.5]], "relaxed_in": "B3LYP", "starting_structure": "a calculated one from the Materials Project", "before_relaxation": {"space_group": "Pm-3m", "cell": {"a": 4.134}, "sites": [["Si", "1a", 0, 0, 0], ["B", "6f", 0.2, 0.5, 0.5]]}}, "values": {"volume_Å3_per_atom": 10.12, "density_g_per_cm3": 2.18, "formation_energy_eV_per_atom": 0.454, "band_gap_eV": 0.91, "least_direct_gap_eV": 1.77, "magnetic_order": "none"}, "notes_on_the_results": {"notes": ["Relaxed SiB₆: space group Pm-3m, 7 atoms in the primitive cell, 10.12 Å³ per atom, 2.18 g/cm³", "Neighbours: Si has 24 B at 3.04 Å. B has 5 B (1 at 1.66 and 4 at 1.75 Å).", "Formation energy: 0.454 eV per atom, from Si (space group Fd-3m) and α-rhombohedral B (space group R-3m).", "Magnetism: no moments.", "r²SCAN had relaxed the crystal to 10.06 Å³ per atom.", "Band gap (B3LYP): 0.91 eV, indirect, from X to M. The least direct gap is 1.77 eV, at X. On this structure r²SCAN's gap is 0.12 eV, and its least direct gap is 0.88 eV."], "on_the_method": {"caveats": ["This cubic structure comes from an early report, and calculations find it mechanically unstable. Real SiB₆ is a far larger, disordered orthorhombic crystal."]}}, "run_times": {"this_calculation": ["The learned potential PET-MAD, first guess at the structure, which DFT may not use (7 atoms): 17 s on 4 vCPUs (AMD EPYC).", "r²SCAN single point, 5 runs (7 atoms): from 4 s (256 k-points, light settings) to 5 s (108 k-points) on 4 vCPUs (Intel Xeon), summing to 24 s.", "r²SCAN relaxation, 2 runs (7 atoms): 4 s (9×9×9 k-mesh, 2 steps) and 5 s (256 k-points, 6 steps) on 4 vCPUs (Intel Xeon).", "B3LYP relaxation (7 atoms, 108 k-points, 5 steps): 8 s on 16 vCPUs (AMD EPYC).", "r²SCAN single point with band energies, 3 runs (7 atoms, 500 k-points): from 5 s (bands at 22 k-points) to 6 s (bands at 80 k-points) on 4 vCPUs (Intel Xeon), summing to 16 s.", "B3LYP single point (7 atoms, 256 k-points): 4 s on 16 vCPUs (AMD EPYC).", "Together these used 7.6 vCPU-minutes."]}}